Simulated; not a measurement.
{"formula": "AuSb2Xe2F12", "space_group": "P-1", "property": "band gap", "method": {"name": "HSE06, without phonons or spin–orbit coupling, but for the values that name the coupling", "program": "dft", "known_error": "We have no test on such magnets, and in our tests on 44 magnetic insulators of 3d metals HSE06 missed the measured gap by 0.7 eV on average."}, "notes": ["Whether the gap is direct is judged in the zone of the magnetic cell, which is twice as large as the crystal's primitive cell and folds its bands.", "That is with the moments along c, and is only an estimate, since a magnet's band edges may be other states in the two methods.", "The remaining notes are on the crystal's structure and ground state.", "r²SCAN+rVV10 can choose the wrong magnetic order, or give one to a crystal that really has none."], "caution": "The crystal's structure or ground state is in some doubt; see the notes after the results.", "values": {"band_gap_eV": 2.13, "gap_type": "indirect, but nearly direct", "least_direct_gap_eV": 2.16, "band_gap_with_spin_orbit_eV": 2.07, "sizes_of_the_largest_moments_within_atomic_spheres_μB": {"Au": 0.52}}, "structure": {"cell": {"a": 5.111, "b": 7.622, "c": 7.81, "alpha": 93.03, "beta": 89.8, "gamma": 100.1}, "sites": [["Au", "1a", 0, 0, 0], ["Sb", "2i", 0.4495, 0.6965, 0.7503], ["Xe", "2i", 0.0561, 0.7994, 0.2724], ["F", "2i", 0.1405, 0.6531, 0.8851], ["F", "2i", 0.2215, 0.2347, 0.3573], ["F", "2i", 0.277, 0.5844, 0.5517], ["F", "2i", 0.3776, 0.1726, 0.0385], ["F", "2i", 0.3584, 0.9189, 0.7014], ["F", "2i", 0.4493, 0.5132, 0.1804]], "relaxed_in": "r²SCAN+rVV10", "starting_structure": "a calculated one from the Materials Project"}, "ground_state": {"method": "r²SCAN+rVV10", "program": "dft", "energy_above_hull_meV_per_atom": 0, "band_gap_eV": 1.04, "band_gap_with_spin_orbit_eV": 0.98, "magnetic_order": "antiferromagnetic"}, "notes_on_the_results": {"notes": ["The gap with spin–orbit coupling is HSE06's, less the 0.06 eV that the coupling takes from the gap in r²SCAN+rVV10 on this structure.", "The remaining notes are on the crystal's structure and ground state.", "The crystal's relaxation moved far from the starting structure."]}, "run_times": {"this_property": ["HSE06 single point with band energies (34 atoms, 18 k-points, bands at 6 k-points, spin-polarised): 76 s on 32 vCPUs (AMD EPYC)."]}}